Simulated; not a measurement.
{"property": "capture of carriers at a defect's level", "host": "β-Si₃N₄", "formula": "Si3N4", "space_group": "P6_3/m", "defect": "B on a site of Si next to P on a site of Si", "symbol": "B_Si–P_Si", "level": "(+1/0)", "series": ["Capture at the levels of B_Si–P_Si in β-Si₃N₄", "Capture at the (+1/0) level of B_Si in β-Si₃N₄, alone and with a neighbouring defect", "Capture at the (+1/0) level of P_Si in β-Si₃N₄, alone and with a neighbouring defect"], "method": "Every value is calculated by DFT, and not measured, in our plane-wave PAW DFT code. Each is under its method's name: the screened hybrid HSE06; DD-r²SCAN, which is r²SCAN with a share of 1/ε∞ = 0.248 of unscreened exact exchange; the middle-range hybrid HISS; or plain r²SCAN, whose gap is too narrow. The cell has 168 sites, on r²SCAN's lattice, with one mean-value k-point and smooth cutoffs centred on 480 eV (HSE06 and HISS) and 510 eV (DD-r²SCAN and r²SCAN). Each charge's start came from a search of many sites, shapes and spins in r²SCAN and HSE06, on an earlier build. HSE06 relaxed those starts. To find two states that a downhill path joins, one charge's structure is then given the other charge and relaxed. Each method relaxed both states at those spins, and followed each along the line through the minima, with closed shells kept unpolarised. Lower electronic states were searched for at both minima's structures, and not at the other points. The points take a looser SCF tolerance than the default, which moved a test's energy by under 0.2 meV. Where the carrier leaves its orbital on the defect, the difference of the two curves is extended as a straight line. Levels have Kumagai and Oba's correction (Phys. Rev. B 89, 195205), and count from that method's own band edges. The ions beyond the cell are added, as a second vibration that a point charge displaces, to the relaxation energies, Huang–Rhys factors, light, barriers and cross-sections. Cross-sections follow Alkauskas, Yan and Van de Walle (Phys. Rev. B 90, 075202), on each method's anharmonic curves. All take HSE06's electron–phonon coupling with the bands within 26 meV of the edge, uncorrected for the cell's charge, and a point charge's Sommerfeld factor at HSE06's harmonic mean mass. That analysis is by our own code. There is no spin–orbit coupling, dispersion term, vibrational entropy or narrowing of the gap by vibrations.", "lab_check": {"result": "This kind missed most of the marks that were set before it was compared with measurements. Only its levels passed. The figures are HSE06's, mostly for Si, Ge and GaN, and no gate oxide or silicon nitride was checked.", "levels": "Passed in HSE06 and DD-r²SCAN, and missed in the other two. 55 of 57 were found, and missed by 0.13 eV on average (10% of the gap), and by up to 0.67. DD-r²SCAN's missed by 0.13, HISS's by 0.18 and r²SCAN's by 0.28. Differences within a host missed by 0.14 eV, which is 90% of their mean size, though those over 0.2 eV had the right sign in 93% of pairs. The only three in oxides (Ga₂O₃ and ZnO) were all about 0.4 eV too shallow (34 to 71% of their depth). HSE06's gaps of GaN and AlN are 8% too narrow, and the other hybrids' 5 to 16% too wide. Oxides' gaps may be further off.", "relaxation_energies": "Missed. 20 were too large by 0.17 eV on average (53% of the measured mean), as an offset and not a factor, and the other hybrids' were larger still. In GaN about 0.07 eV of that comes from how the measured ones are defined. Changes within a host were good to 28%, and those over 0.1 eV had the right sign in 96% of pairs. Ten phonon energies were 37% too low, largely as they leave out the ions beyond the cell.", "light": "Missed. All 16 energies were too low, by 0.45 eV on average (17%; DD-r²SCAN's missed by 12% and HISS's by 11%) and by up to 1.3 in ZnO, though changes over 0.2 eV within a host all had the right sign. Ten widths in GaN were within 11% on average, but their order was unreliable.", "cross_sections": "Missed badly. 30 of 44 got a value. The 16 that release under three times their relaxation energy were off by a median factor of 10, and by up to 10⁵. The other 14 were off by a median factor of about 6,000, and by up to 10¹⁰ or more, nearly all too low, as were all 7 at attractive centres.", "barriers": "Missed. The cross-sections' own had a value for only 11, which missed by 0.02 eV on average, or as much as their size. Of the 16 classical barriers on the curves, 8 were under 0.1 eV, and the rest were 0.12 to 2.3 eV. So a high barrier or a small cross-section here doesn't show that the real capture is slow."}, "known_error": "A random sample, of 69 levels of 25 defects, was repeated in HSE06 in a cell about twice as large, at one k-point. In gaps over 2 eV the levels moved by 0.3% of the gap on average, the relaxation energies by 1.5% of their mean and the barriers by 5% of theirs. In narrower gaps those were 1.3%, 7% and 27%, the last mostly in a few cases. Cross-sections typically moved under twofold, but at worst by over 10⁵ (in Ge). By the later, fuller set of those repeats, about one in nine distances between the minima, and one in seven Huang–Rhys factors, moved by 10% or more. Searching 26 crossings in all coordinates changed their barriers by about 20% of their mean, and lowered 5 by over 0.1 eV. In a small cell, VASP's HSE06 repeated 172 sums of the two relaxation energies to 0.3% of their mean in the wider gaps, and to 0.5% in the narrower. In one more it ended in another electronic state, and was 55% higher. A barrier that rests on an extended curve is rough. Searching 61 defects again, with three times the random moves, found a lower state at 7 of their 183 stable charges (4%).", "definitions": "Q is the mass-weighted distance along the straight line from the higher charge's minimum (x = 0) to the lower's (x = 1). A charge's relaxation energy is its energy at the other's structure above its own minimum. Its phonon energy is from the cell's curvature along Q about that minimum, and its Huang–Rhys factor counts the phonons in its relaxation. A barrier on the curves is the least classical energy at which the two states meet, with the carrier at its band's edge. Tunnelling or a crossing off the line can make a real activation energy far lower, and a repulsive centre's field adds to it. Marcus's is (released − λ)²/4λ, for the mean relaxation energy λ, where the two are within twofold. A capture is inverted if it releases more than the final charge's relaxation energy. Light's energies are vertical ones, between the level and that band's edge. They're given where they lie in the gap and both charges keep the carrier on the defect, and don't show that it glows. A width is at half height, for a Gaussian. It takes one vibration along the line for all those in the cell, and so is narrower than they would give wherever soft and stiff ones both take part. A cross-section is for direct capture by many phonons alone, into one final structure, and is the coefficient over √(3kT/m), with the density-of-states mass. It leaves out capture through excited or hydrogen-like states, other vibrations, Auger capture and light, so a real one can be far larger. The carrier is taken to be in its band, though many oxides trap holes by themselves. A host's atom between the sites, with an empty site beside it, has sometimes just swung aside by about 1 Å, with its bonds whole. A small v is a vacancy.", "notes_with_values_in_HSE06_unless_they_name_another_method": ["Some of these results are doubtful; see the notes after them."], "band_gap_eV": {"HSE06": 5.77, "DD-r²SCAN": 6.95, "HISS": 6.62, "r²SCAN": 4.99}, "level_above_valence_band_eV": {"HSE06": 0.33, "DD-r²SCAN": 0.91, "HISS": 0.78, "r²SCAN": -0.12}, "distance_between_the_minima_u½Å": {"HSE06": 1.21, "DD-r²SCAN": 1.31, "HISS": 1.31, "r²SCAN": 0.96}, "longest_move_of_an_atom_Å": {"HSE06": 0.14, "DD-r²SCAN": 0.17, "HISS": 0.17, "r²SCAN": 0.11}, "part_of_each_relaxation_energy_from_ions_beyond_the_cell_eV": 0.21, "states": [{"charge": 1, "net_spin_μB": 1, "structure_in_HSE06": "One B lies on a 4-fold site of Si, with 4 N at 1.56 to 1.71 Å. One P lies on a 4-fold site of Si, with 4 N at 1.65 to 1.67 Å. Those two atoms are 2.94 Å apart.", "relaxation_is_a_rough_one_from_an_extended_curve_in": "HSE06, DD-r²SCAN and r²SCAN", "relaxation_energy_eV": {"HSE06": 0.71, "DD-r²SCAN": 0.93, "HISS": 0.98, "r²SCAN": 0.53}, "phonon_energy_meV": {"HSE06": 57, "DD-r²SCAN": 59, "HISS": 61, "r²SCAN": 43}, "Huang_Rhys_factor": {"HSE06": 10.0, "DD-r²SCAN": 14.0, "HISS": 14.0, "r²SCAN": 9.1}}, {"charge": 0, "net_spin_μB": 0, "structure_in_HSE06": "One B lies on a 4-fold site of Si, with 4 N at 1.58 to 1.74 Å. One P lies on a 4-fold site of Si, with 4 N at 1.64 to 1.68 Å. Those two atoms are 3.01 Å apart.", "relaxation_energy_eV": {"HSE06": 0.97, "DD-r²SCAN": 1.12, "HISS": 1.17, "r²SCAN": 0.69}, "phonon_energy_meV": {"HSE06": 69, "DD-r²SCAN": 71, "HISS": 73, "r²SCAN": 68}, "Huang_Rhys_factor": {"HSE06": 13.0, "DD-r²SCAN": 14.0, "HISS": 15.0, "r²SCAN": 8.7}}], "electron_capture": {"reaction": "B_Si–P_Si(+1) + e⁻ → B_Si–P_Si(0)", "centre": "attractive", "energy_released_eV": {"HSE06": 5.44, "DD-r²SCAN": 6.04, "HISS": 5.85, "r²SCAN": 5.1}, "barrier_on_the_curves_eV": {"HSE06": "over 2.5", "DD-r²SCAN": "over 2.5", "HISS": "over 2.5", "r²SCAN": "over 2.5"}, "Marcus's_barrier_eV": {"HSE06": "over 2.5", "DD-r²SCAN": "over 2.5", "HISS": "over 2.5", "r²SCAN": "over 2.5"}, "emitted_light_eV": {"HSE06": 4.47, "DD-r²SCAN": 4.92, "HISS": 4.68, "r²SCAN": 4.41}, "its_width_at_0_K_eV": {"HSE06": 0.67, "DD-r²SCAN": 0.7, "HISS": 0.72, "r²SCAN": 0.64}, "doubts_on_the_cross_section": "In HSE06 the capture releases over three times its relaxation energy, where one vibration gives far too little, and other routes usually take over. An attractive centre often captures much faster through its hydrogen-like states.", "direct_multiphonon_cross_section_at_300_K_cm²": {"HSE06": "under 1e-24", "DD-r²SCAN": "under 1e-24", "HISS": "under 1e-24", "r²SCAN": "under 1e-24"}, "in_HSE06": {"coupling_eV_per_u½Å": 0.011, "coupling_taken_at": "B_Si–P_Si(+1)", "Sommerfeld_factor_at_300_K": 14.0}}, "hole_capture": {"reaction": "B_Si–P_Si(0) + h⁺ → B_Si–P_Si(+1)", "centre": "neutral", "energy_released_eV": {"HSE06": 0.33, "DD-r²SCAN": 0.91, "HISS": 0.78, "r²SCAN": -0.12}, "barrier_rests_on_an_extended_curve_in": "HSE06, DD-r²SCAN and r²SCAN", "barrier_on_the_curves_eV": {"HSE06": 0.07, "DD-r²SCAN": 0.0, "HISS": 0.01}, "Marcus's_barrier_eV": {"HSE06": 0.08, "DD-r²SCAN": 0.0, "HISS": 0.02, "r²SCAN": 0.22}, "absorbed_light_that_frees_the_carrier_eV": {"HSE06": 1.3, "DD-r²SCAN": 2.03, "HISS": 1.94, "r²SCAN": 0.58}, "direct_multiphonon_cross_section_at_300_K_cm²": {"HSE06": 4.4e-15, "DD-r²SCAN": 2.7e-14, "HISS": 1.9e-14, "r²SCAN": 6e-18}, "its_range_among_the_hybrids_in_decades": 0.8, "in_HSE06": {"coupling_eV_per_u½Å": 0.086, "coupling_taken_at": "B_Si–P_Si(+1)", "Sommerfeld_factor_at_300_K": 1.0, "coefficient_at_300_K_cm³_per_s": 5.1e-08, "cross_section_cm²": {"150 K": 5.8e-15, "450 K": 4e-15}, "its_activation_energy_near_300_K_eV": -0.01}}, "agreement_between_methods": {"the_level_lies": {"in the gap's lower half": "HSE06, DD-r²SCAN and HISS", "outside the gap": "r²SCAN"}, "the_lower_barrier_on_the_curves_is": {"the hole's": "HSE06, DD-r²SCAN, HISS and r²SCAN"}, "the_electron's_capture_is": {"inverted": "HSE06, DD-r²SCAN, HISS and r²SCAN"}, "the_hole's_capture_is": {"not inverted": "HSE06, DD-r²SCAN, HISS and r²SCAN"}, "range_of_λ_among_the_hybrids_as_percent_of_its_mean": 24}, "atoms_in_HSE06": {"orbital_that_takes_the_carrier": "By Löwdin's projections at x = 0.5 and one k-point, which can make like atoms differ, it has 55% on N7 (mostly p), 10% on N9 (mostly p) and 9% on N8 (mostly p), and 7% on the half of the atoms that is furthest from the defect.", "bonds_and_near_distances_that_change_most_Å_from_+1_to_0": ["N7–B1 1.713 → 1.576", "Si1–N7 1.820 → 1.727", "Si2–N7 1.818 → 1.725", "N4–B1 1.652 → 1.737", "N2–B1 1.560 → 1.594", "Si1–N10 1.735 → 1.765"], "columns": "atom | place at x = 0, in Å from the defect's middle | move to x = 1, in Å | moments at x = 0 and 1, in μB | Bader charges likewise", "nearest_atoms": ["B1 | 0.05 -1.28 0.72 | 0.11 -0.08 0.03 | 0.01 0.00 | 2.25 2.25", "P1 | -0.05 1.28 -0.72 | 0.01 -0.02 -0.01 | 0.00 0.00 | 3.58 3.57", "N1 | 0.12 -0.44 2.03 | 0.02 -0.01 0.02 | 0.02 0.00 | -2.32 -2.33", "N2 | -1.17 -2.26 0.69 | 0.02 -0.01 0.01 | 0.00 0.00 | -2.33 -2.33", "N3 | -0.85 1.78 0.63 | 0.00 -0.01 0.00 | 0.00 0.00 | -2.31 -2.31", "N4 | 0.11 -0.36 -0.65 | 0.03 0.00 -0.02 | 0.01 0.00 | -2.23 -2.22", "N5 | 1.47 1.97 -0.75 | 0.00 0.00 0.00 | 0.00 0.00 | -2.31 -2.31", "N6 | -0.85 1.74 -2.11 | 0.00 0.01 -0.01 | 0.00 0.00 | -2.30 -2.31", "N7 | 1.44 -2.27 0.68 | -0.01 0.00 0.01 | 0.63 0.00 | -1.74 -2.33", "Si1 | 1.30 -4.09 0.69 | -0.01 0.10 0.00 | 0.03 0.00 | 3.17 3.18", "Si2 | 3.15 -1.64 0.70 | -0.09 -0.04 0.00 | 0.03 0.00 | 3.17 3.18", "N8 | 1.55 -2.37 3.50 | 0.00 0.00 0.11 | 0.08 0.00 | -2.33 -2.39", "N9 | 1.55 -2.36 -2.09 | 0.00 0.00 -0.12 | 0.09 0.00 | -2.32 -2.39", "N10 | 2.91 -4.74 0.69 | -0.01 0.02 0.00 | 0.00 0.00 | -2.38 -2.38"]}, "curves_in_HSE06": {"columns": "x | Q in u½Å | the cell's energy in eV above its own minimum, of B_Si–P_Si(+1) | of B_Si–P_Si(0). Brackets mark a point that the curve leaves out, as one charge's electrons are changing their state there or before it, and a dash one that wasn't obtained.", "points": ["-2.16 | -2.61 | 2.591 | 6.528", "-1.57 | -1.90 | 1.393 | 4.504", "-1.02 | -1.24 | 0.597 | 2.899", "-0.50 | -0.61 | 0.144 | 1.659", "0.00 | 0.00 | 0.000 | 0.764", "0.25 | 0.30 | 0.035 | 0.439", "0.50 | 0.60 | 0.136 | 0.199", "0.75 | 0.91 | 0.289 | 0.051", "1.00 | 1.21 | (0.440) | 0.000", "1.42 | 1.71 | (0.636) | 0.151", "1.83 | 2.21 | – | 0.616", "2.23 | 2.69 | – | 1.419", "2.63 | 3.18 | – | 2.623"]}, "host_crystal": {"primitive_cell_Å": ["0.0000 0.0000 -2.9061", "3.8027 -6.5865 0.0000", "-7.6055 0.0000 0.0000"], "supercell_matrix": [[0, 2, 1], [0, 1, -1], [-4, -1, 0]], "nearest_image_Å": 13.2, "means_over_directions_in_r²SCAN": {"optical_permittivity": 4.02, "static_permittivity": 7.75, "mean_longitudinal_optical_phonon_meV": 130}, "masses_of_one_band_and_valley_in_HSE06": {"electron": {"density_of_states": 0.71, "harmonic_mean": 0.47}, "hole": {"density_of_states": 1.0, "harmonic_mean": 0.96}}}, "notes_on_the_results": {"notes_with_values_in_HSE06_unless_they_name_another_method": ["In r²SCAN the level lies outside the gap, so one of the two charges would give up its carrier to a band."]}, "run_times": ["HSE06 relaxation and search for lower electronic states in our DFT code, 3 runs (168 atoms): 17 to 21 s each on one H100.", "HSE06 in our DFT code: both charges' relaxations, the points of both curves, and the searches for lower electronic states (168 atoms): 158 s on one H100.", "HSE06 relaxation of the perfect supercell, and band edges in the primitive cell, in our DFT code (168 atoms): 27 s on one H200.", "HSE06 electron–phonon couplings with the band edges in our DFT code (168 atoms): 83 s on one H100.", "DD-r²SCAN in our DFT code: both charges' relaxations, the points of both curves, and the searches for lower electronic states (168 atoms): 144 s on one H100.", "DD-r²SCAN relaxation of the perfect supercell, and band edges in the primitive cell, in our DFT code (168 atoms): 17 s on one H200.", "HISS in our DFT code: both charges' relaxations, the points of both curves, and the searches for lower electronic states (168 atoms): 226 s on one H100.", "HISS relaxation of the perfect supercell, and band edges in the primitive cell, in our DFT code (168 atoms): 37 s on one H200.", "r²SCAN in our DFT code: both charges' relaxations, the points of both curves, and the searches for lower electronic states (168 atoms): 583 s on 32 vCPUs (AMD EPYC 9755).", "r²SCAN relaxation of the perfect supercell, and band edges in the primitive cell, in our DFT code (168 atoms): 12 s on 32 vCPUs (AMD EPYC)."]}